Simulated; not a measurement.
{"formula": "La4Bi2AsN2", "space_group": "C2/m", "property": "orbital make-up of the electronic states", "method": {"name": "r²SCAN+rVV10, with Löwdin's projections of the states", "program": "our DFT code", "known_error": "In our tests on 61 crystals, our DFT code and VASP agreed within 0.05 eV on a centre and 1 point on a share nine times in ten, but another choice of orbitals often changes a share by 10 to 60% of itself, and typically moves a centre by 0.1 eV, or by 0.3 for an early metal's d and 0.7 for a metal's p."}, "notes": ["Our DFT code projects the states on free atoms' orbitals, made orthogonal by Löwdin's method, and our own script averages over energy, so counts and shares are approximate.", "A shell's centre is the mean energy of the middle 80% of its filled states, over all its element's atoms, and its marks are the means around their 10% and 90% points. Its count includes its share of the bonds, so a formally empty shell has one too.", "What a shell has below the lowest energy that is counted, as in the 2s bands of N, O and F, is left out, so its count can be short.", "Energies are from the Fermi level, and states are counted down to −12 eV, or −17 for Bi 6s and As 4s. A shell may have gaps between its marks, so its centre is a mean and needn't be a level. Weight in a distant band can pull a mark far out, and the centre too.", "Densities of states are of both spins, and are converged to about 5%, except beside narrow peaks and in dips. Those at the Fermi level are averaged over about 0.1 eV, so beside a steep edge they take in its tail.", "The rest of the states lies in shells that aren't named, such as most elements' outer s, or in no orbital, as between the atoms. Most metals' empty p shells aren't projected on, so their neighbours' counts and shares take in part of that weight.", "The d shell of La is wide enough to take in part of the neighbours' states, so its weight in the filled states and at the Fermi level can be too high.", "The f shell of La is empty in the free atom, so its count is mixed in from other states, and its weight in the filled states and at the Fermi level depends much on the projection.", "These states are calculated without spin–orbit coupling, which would split Bi 6p."], "structure": {"cell": {"a": 16.251, "b": 4.249, "c": 9.078, "beta": 118.27}, "sites": [["La", "4i", 0.2207, 0, 0.1318], ["La", "4i", 0.4754, 0, 0.2078], ["Bi", "4i", 0.1013, 0, 0.5546], ["As", "2a", 0, 0, 0], ["N", "4i", 0.3228, 0, 0.0179]], "relaxed_in": "r²SCAN+rVV10", "starting_structure": "a calculated one from the Alexandria database"}, "values": {"filled_shells": {"La 5d": {"electrons_per_atom": 1.8, "centre_eV": -2.3, "lower_mark_eV": -8.5, "upper_mark_eV": -0.8}, "La 4f": {"electrons_per_atom": 0.2, "centre_eV": -1.42, "lower_mark_eV": -5.0, "upper_mark_eV": -0.2}, "Bi 6s": {"electrons_per_atom": 1.7, "centre_eV": -10.26, "lower_mark_eV": -11.3, "upper_mark_eV": -8.7}, "Bi 6p": {"electrons_per_atom": 3.5, "centre_eV": -1.67, "lower_mark_eV": -2.9, "upper_mark_eV": -0.3}, "As 4s": {"electrons_per_atom": 1.5, "centre_eV": -9.33, "lower_mark_eV": -10.6, "upper_mark_eV": -9.3}, "As 4p": {"electrons_per_atom": 3.8, "centre_eV": -1.34, "lower_mark_eV": -2.4, "upper_mark_eV": -0.5}, "N 2p": {"electrons_per_atom": 3.8, "centre_eV": -1.91, "lower_mark_eV": -2.6, "upper_mark_eV": -1.0}}, "states_at_the_fermi_level_per_eV_per_atom": 0.31, "mean_states_per_eV_per_atom_in_ranges_from_the_fermi_level": {"−1.5 to 0 eV": 0.75, "−0.3 to 0 eV": 0.58, "0 to 0.3 eV": 0.14, "0 to 1.5 eV": 0.23}, "shares_at_the_fermi_level_percent": {"Bi 6p": 54, "As 4p": 13, "La 5d": 13, "N 2p": 9, "La 4f": 7, "Bi 6s": 1, "the rest": 3}, "states_at_the_fermi_level_per_eV_per_atom_of_its_element": {"La 5d": 0.087, "La 4f": 0.05, "Bi 6s": 0.007, "Bi 6p": 0.75, "As 4s": 0.001, "As 4p": 0.35, "N 2p": 0.13}}, "ground_state": {"method": "r²SCAN+rVV10", "program": "our DFT code", "energy_above_hull_meV_per_atom": 62, "magnetic_order": "none"}, "notes_on_the_results": {"notes": ["Within 1.5 eV of the Fermi level the density of states, per eV and atom and averaged over about 0.1 eV, is highest (1.16) at −1.30 eV. It stays above half of that from −2.98 to −0.68 eV, which reaches beyond those 1.5 eV. Within 1.5 eV of the Fermi level it is lowest (0.063) at +0.30 eV."]}, "run_times": {"this_property": ["Our DFT code, r²SCAN+rVV10 single point with density of states (9 atoms, 405 k-points, 2,304-point k-mesh for the density of states): 86 s on 16 vCPUs (AMD EPYC)."]}}